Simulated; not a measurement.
{"formula": "EuF2", "space_group": "Fm-3m", "property": "magnetic ground state among collinear orders", "method": {"name": "r²SCAN", "program": "dft", "known_error": "On compounds whose moments are Eu's in our tests, it told rightly whether a magnet has a net moment or is an antiferromagnet in 40 of 65, gave a net moment to 25 of the 51 antiferromagnets, and gave moments to all 6 that have no magnetic order. Its competing phases and elements may have used one too. Put on one zero, their energies agreed within 0.13 meV per atom in nine of ten, but about one magnetic run in fifty ended in another state."}, "notes": ["The moments are spins alone, and a site's is that within a sphere whose radius is about 0.4 of its atom's shortest bond.", "r²SCAN can make the volume of a compound of divalent Eu 5% too small.", "Going by its formulas, the lowest mixture of competing phases holds more trivalent Eu than the crystal does. r²SCAN binds that ion too weakly, and so puts the crystal too low against that mixture, by up to about 60 meV per atom.", "r²SCAN puts europium's filled 4f states too high, so the real gap may be much wider than r²SCAN's."], "caution": "Some of these results are doubtful; see the notes after them.", "values": {"magnetic_order": "ferromagnetic", "kind_of_order_is_decided_in_this_method": false, "net_moment_μB_per_formula_unit": 7.0, "magnetisation_T": 1.67, "site_moments_μB": {"Eu": 6.78}, "list_of_orders": [{"order": "parallel spins", "energy_meV_per_magnetic_atom": 0}, {"order": "spins opposed in half of the Eu–Eu pairs at 4.11 Å and all at 5.81 Å", "energy_meV_per_magnetic_atom": 1.3}, {"order": "spins opposed in 2/3 of the Eu–Eu pairs at 4.11 Å and 1/3 at 5.81 Å", "energy_meV_per_magnetic_atom": 1.9}, {"order": "spins opposed in 2/3 of the Eu–Eu pairs at 4.11 Å and none at 5.81 Å", "energy_meV_per_magnetic_atom": 1.9}]}, "structure": {"cell": {"a": 5.807}, "sites": [["Eu", "4a", 0, 0, 0], ["F", "8c", 0.25, 0.25, 0.25]], "relaxed_in": "r²SCAN", "starting_structure": "a measured one from the Crystallography Open Database"}, "measured": ["The measured magnetic order is antiferromagnetic, by Mössbauer spectroscopy, at low temperature (quoted by Straus et al., arXiv:2207.14330, 2022).", "A real order can be non-collinear, or repeat over a longer distance than any of the few arrangements that are calculated."], "ground_state": {"method": "r²SCAN", "program": "dft", "energy_above_hull_meV_per_atom": 0}, "notes_on_the_results": {"notes": ["By their coarse meshes of k-points, the list's energies can be several meV off.", "The magnetic order is undecided, since the lowest states are too close to rank with confidence. One of them has opposed spins and no net moment, and the values are for another.", "This is the lowest state found from four collinear starts. The list's distances and energies, per Eu, are from rougher runs with fewer k-points, on the structure relaxed from parallel spins. With the full k-points, and relaxed only where that promised a gain, the best other state lies 1.3 meV per Eu higher. The gap depends on the order: in r²SCAN and on the same k-points, another state, with opposed spins and no net moment, has a gap of 0.30 eV."]}}